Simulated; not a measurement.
{"formula": "LaYNi10", "space_group": "Pmmm", "property": "electric field gradients and quadrupole couplings", "method": {"name": "r²SCAN", "program": "our DFT code", "known_error": "In our tests on 74 crystals, none a known magnet or with a U, 83 quadrupole couplings lay typically 10% from the measured ones, but small ones can be far off, and in four salts with nearly degenerate d orbitals Fe's Mössbauer splittings were mostly 1.6 to 3 times too large."}, "notes": ["The gradients are for atoms at rest. Vzz is the tensor's principal value of largest size. A coupling is the size of eQVzz/h, for the isotope's tabulated quadrupole moment Q (Stone, IAEA, INDC(NDS)-0833, 2021). A site's number counts its element's sites in the structure's order.", "The gradients are those of the magnetic state, whose order, uneven filling of the orbitals or slight distortion can give a site a gradient or an asymmetry that the structure's symmetry forbids. Where it makes a site's atoms differ, the largest is given. An NQR line leaves out the hyperfine field of that order, which would split it.", "The remaining notes are on the crystal's structure and ground state.", "r²SCAN can give a metal moments that are too large, or that the real one lacks, and can choose the wrong order."], "caution": "Some of these results are doubtful; see the notes after them.", "structure": {"cell": {"a": 3.924, "b": 4.9, "c": 8.498}, "sites": [["La", "1a", 0, 0, 0], ["Y", "1g", 0, 0.5, 0.5], ["Ni", "1d", 0.5, 0, 0.5], ["Ni", "1f", 0.5, 0.5, 0], ["Ni", "2q", 0, 0, 0.3367], ["Ni", "2r", 0, 0.5, 0.1707], ["Ni", "4v", 0.5, 0.2538, 0.2562]], "relaxed_in": "r²SCAN", "starting_structure": "a calculated one from the Materials Project"}, "values": {"sites": {"La": {"Vzz_1e21_V_per_m2": 6.7, "asymmetry": 0.06, "Vzz_axis": "along a", "isotope": "139La", "quadrupole_coupling_size_MHz": 33.4, "highest_NQR_line_MHz": 7.15}, "Y": {"Vzz_1e21_V_per_m2": 6.79, "asymmetry": 0.06}, "Ni1": {"Vzz_1e21_V_per_m2": 1.66, "asymmetry": 0.67, "isotope": "61Ni", "quadrupole_coupling_size_MHz": 6.52, "highest_NQR_line_MHz": 3.5}, "Ni2": {"Vzz_1e21_V_per_m2": -2.56, "asymmetry": 0.94, "isotope": "61Ni", "quadrupole_coupling_size_MHz": 10.0, "highest_NQR_line_MHz": 5.7}, "Ni3": {"Vzz_1e21_V_per_m2": -0.35, "asymmetry": 0.43, "isotope": "61Ni", "quadrupole_coupling_size_MHz": 1.38, "highest_NQR_line_MHz": 0.711}, "Ni4": {"Vzz_1e21_V_per_m2": -0.52, "asymmetry": 0.61, "isotope": "61Ni", "quadrupole_coupling_size_MHz": 2.03, "highest_NQR_line_MHz": 1.08}, "Ni5": {"Vzz_1e21_V_per_m2": 2.0, "asymmetry": 0.81, "isotope": "61Ni", "quadrupole_coupling_size_MHz": 7.82, "highest_NQR_line_MHz": 4.31}}}, "ground_state": {"method": "r²SCAN", "program": "our DFT code", "energy_above_hull_meV_per_atom": 2, "magnetic_order": "ferromagnetic"}, "notes_on_the_results": {"notes": ["The gradient at Ni1, Ni2, Ni3, Ni4 and Ni5 is less sure than the known error says. In our repeats of gradients over 0.3 × 10²¹ V/m² that passed our other checks, our DFT code's and VASP's sizes differed by over a quarter at 17 of 48 sites of Ni and 12 of 44 of Ir, against 4% of all others.", "At Y, Ni1, Ni2, Ni3, Ni4 and Ni5, a coarser mesh of k-points may change the gradient by up to a quarter, or by 0.04 × 10²¹ V/m² where it is small.", "Where the asymmetry is near 1, Vzz's sign and axis say little."]}, "run_times": {"this_property": ["Our DFT code, r²SCAN single point with electric field gradients, 2 runs (12 atoms, spin-polarised): 52 s (504 k-points) and 99 s (1,188 k-points) on 16 vCPUs (AMD EPYC)."]}}